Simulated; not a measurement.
{"formula": "PuRhGa", "space_group": "P-62m", "property": "orbital make-up of the electronic states", "method": {"name": "r²SCAN, with Löwdin's projections of the states", "program": "our DFT code", "known_error": "In our tests on 61 crystals, our DFT code and VASP agreed within 0.05 eV on a centre and 1 point on a share nine times in ten, but another choice of orbitals often changes a share by 10 to 60% of itself, and typically moves a centre by 0.1 eV, or by 0.3 for an early metal's d and 0.7 for a metal's p."}, "notes": ["Our DFT code projects the states on free atoms' orbitals, made orthogonal by Löwdin's method, and our own script averages over energy, so counts and shares are approximate.", "A shell's centre is the mean energy of the middle 80% of its filled states, over all its element's atoms, and its marks are the means around their 10% and 90% points. Its count includes its share of the bonds, so a formally empty shell has one too.", "Energies are from the Fermi level, and states are counted down to −12 eV, or −17 for Pu 6d, Ga 4s and Ga 4p. A shell may have gaps between its marks, so its centre is a mean and needn't be a level. Weight in a distant band can pull a mark far out, and the centre too.", "In reality the 5f states of Pu are much changed by spin–orbit coupling and by correlation, which are left out, so their figures are only a rough guide.", "Densities of states are of both spins, and are converged to about 5%, except beside narrow peaks and in dips. Those at the Fermi level are averaged over about 0.1 eV, so beside a steep edge they take in its tail.", "The rest of the states lies in shells that aren't named, such as most elements' outer s, or in no orbital, as between the atoms. Most metals' empty p shells aren't projected on, so their neighbours' counts and shares take in part of that weight.", "The d shell of Pu is wide enough to take in part of the neighbours' states, so its weight in the filled states and at the Fermi level can be too high.", "The remaining notes are on the crystal's structure and ground state.", "A partly filled 5f shell has several states in r²SCAN, and a calculation can end in one that is up to 0.1 eV per atom above the lowest, with another gap and another ranking of the magnetic orders. In our tests, r²SCAN's volumes for metals with moments on plutonium ran from 6% too small to 10% too large.", "The ground state's moments on plutonium are the spins alone, without the orbital moments that spin–orbit coupling brings. The real moments on plutonium, and their order, may be quite different, and in many such metals they vanish.", "DFT can miss strong correlation in the 5f bands of plutonium, so the real states at the Fermi level may be quite different.", "r²SCAN can give a metal moments that are too large, or that the real one lacks, and can choose the wrong order."], "caution": "The crystal's structure or ground state is in some doubt; see the notes after the results.", "structure": {"cell": {"a": 7.072, "c": 3.955}, "sites": [["Pu", "3f", 0.4223, 0, 0], ["Rh", "1a", 0, 0, 0], ["Rh", "2d", "1/3", "2/3", 0.5], ["Ga", "3g", 0.759, 0, 0.5]], "relaxed_in": "r²SCAN", "starting_structure": "a calculated one from the Materials Project"}, "values": {"filled_shells": {"Pu 6d": {"electrons_per_atom": 2.4, "centre_eV": -2.84, "lower_mark_eV": -6.6, "upper_mark_eV": -0.5}, "Pu 5f": {"electrons_per_atom": 5.3, "centre_eV": -1.12, "lower_mark_eV": -2.4, "upper_mark_eV": -0.2}, "Rh 4d": {"electrons_per_atom": 8.2, "centre_eV": -2.73, "lower_mark_eV": -4.0, "upper_mark_eV": -1.3}, "Ga 4s": {"electrons_per_atom": 1.0, "centre_eV": -6.52, "lower_mark_eV": -8.5, "upper_mark_eV": -2.1}, "Ga 4p": {"electrons_per_atom": 1.8, "centre_eV": -2.74, "lower_mark_eV": -5.6, "upper_mark_eV": -0.4}}, "states_at_the_fermi_level_per_eV_per_atom": 1.06, "mean_states_per_eV_per_atom_in_ranges_from_the_fermi_level": {"−1.5 to 0 eV": 1.5, "−0.3 to 0 eV": 1.28, "0 to 0.3 eV": 0.96, "0 to 1.5 eV": 0.91}, "shares_at_the_fermi_level_percent": {"Pu 5f": 60, "Pu 6d": 12, "Rh 4d": 12, "Ga 4p": 12, "Ga 4s": 1, "the rest": 3}, "states_at_the_fermi_level_per_eV_per_atom_of_its_element": {"Pu 6d": 0.39, "Pu 5f": 1.91, "Rh 4d": 0.39, "Ga 4s": 0.031, "Ga 4p": 0.37}}, "ground_state": {"method": "r²SCAN", "program": "our DFT code", "energy_above_hull_meV_per_atom": 0, "magnetic_order": "antiferromagnetic"}, "notes_on_the_results": {"notes": ["Within 1.5 eV of the Fermi level the density of states, per eV and atom and averaged over about 0.1 eV, is highest (2.55) at −1.15 eV. It stays above half of that from −1.53 to −0.88 eV, which reaches beyond those 1.5 eV. Within 1.5 eV of the Fermi level it is lowest (0.37) at the upper end of that range.", "The remaining notes are on the crystal's structure and ground state.", "In its magnetic order, a distortion shifts atoms by up to 0.06 Å, which is averaged out in the structure that is given."]}, "run_times": {"this_property": ["Our DFT code, r²SCAN single point with density of states (18 atoms, 180 k-points, 1,089-point k-mesh for the density of states, spin-polarised): 8.4 min on 16 vCPUs (AMD EPYC)."]}}